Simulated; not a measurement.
{"formula": "CaCu2F6", "space_group": "C2/m", "property": "a calculation that gave no result", "of": {"calculation": "magnetocrystalline anisotropy", "settings": {"functional": "r2SCAN", "self-consistent": false}}, "method": {"name": "magnetocrystalline anisotropy, for the crystal as relaxed in r²SCAN+U (U = 3 eV on Cu)", "program": "dft"}, "notes": ["The remaining notes are on the crystal's structure and ground state.", "In our tests on five chlorides and bromides, the gap in r²SCAN with a U was up to 1.5 eV too narrow. We have tested no fluoride, whose gap may be several eV too narrow.", "r²SCAN+U can choose the wrong magnetic order, or give one to a crystal that really has none."], "structure": {"cell": {"a": 10.571, "b": 3.838, "c": 7.166, "beta": 123.88}, "sites": [["Ca", "2a", 0, 0, 0], ["Cu", "4i", 0.1744, 0, 0.6072], ["F", "4i", 0.0037, 0, 0.6883], ["F", "4i", 0.2895, 0, 0.3939], ["F", "4i", 0.3513, 0, 0.9003]], "relaxed_in": "r²SCAN+U (U = 3 eV on Cu)", "starting_structure": "a calculated one from the Alexandria database"}, "ground_state": {"method": "r²SCAN+U", "program": "dft", "energy_above_hull_meV_per_atom": 44, "magnetic_order": "antiferromagnetic"}, "notes_on_the_results": {"notes": ["The anisotropy is not settled, since second variation couldn't be solved, and self-consistent runs alone aren't made for an order of so low a symmetry. The finest k-mesh has 45 points, with a smearing of 0.05 eV."]}, "run_times": {"this_calculation": ["r²SCAN single point with force-theorem magnetic anisotropy, stopped by an error (18 atoms, 45 k-points, spin-polarised): 29 s on 16 vCPUs (AMD EPYC).", "r²SCAN single point (18 atoms, 45 k-points, spin-polarised): 13 s on 16 vCPUs (AMD EPYC).", "pymatgen, Ewald sums of magnetic dipoles: 1 s on 4 vCPUs (AMD EPYC).", "Together these used 11 vCPU-minutes."]}}